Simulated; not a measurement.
{"formula": "Ti2AlC0.25N0.75", "space_group": "P6_3/mmc", "property": "random alloy", "of": {"alloy": "Ti2AlC1-xNx", "x": 0.75}, "method": {"name": "r²SCAN on a special quasirandom cell of 64 atoms, at 0 K and without the entropy of mixing", "program": "The DFT code, and icet 4.0 for the arrangement", "known_error": "We have no test on such alloys, and in our tests on six alloys of two metals, the mixing energy missed the measured or fitted one by 17 meV per atom on average, and by 48 in Cu–Au."}, "notes": ["Neither end member was found to have moments, and the cell was calculated without spin.", "The cell holds only 4 C atoms, so it is a rough stand-in for a random alloy.", "The distances are means over each shared site's 6 nearest atoms.", "The formation energy is relative to ω-Ti (lower in r²SCAN than its usual form), fcc Al, graphite and N₂ molecules."], "values": {"mixing_energy_meV_per_atom": -8.1, "interaction_parameter_eV_per_shared_site": -0.172, "formation_energy_eV_per_atom": -1.172, "density_g_per_cm3": 4.27, "volume_Å3_per_atom": 13.24, "volume_above_vegards_law_percent": -0.1, "mean_nearest_neighbour_distances_Å": {"Ti–C": 2.09, "Ti–N": 2.08}}, "structure": {"cell": {"a": 2.998, "c": 13.613}, "sites": [["Ti", "4f", "1/3", "2/3", 0.5851], ["Al", "2c", "1/3", "2/3", 0.25], [{"C": 0.25, "N": 0.75}, "2a", 0, 0, 0]], "relaxed_in": "r²SCAN", "starting_structure": "one between the relaxed Ti2AlC and Ti2AlN, both begun in the structure of Ti2AlC, which is a calculated one from the Materials Project"}, "ground_state": {"method": "r²SCAN", "program": "dft", "energy_above_hull_meV_per_atom": 0}, "notes_on_the_results": {"notes": ["The mixing energy takes the end members on the cell's own k-points, and would be −8.0 meV per atom with them on their usual meshes. In our tests on small cells of metals, the k-points left errors of up to 4 meV per atom in the mixing energy.", "The structure is the supercell's average, in Ti2AlC's symmetry, and the atoms lie up to 0.02 Å from its sites. A learned potential took the relaxation's first steps, and DFT finished it.", "Another structure of this formula, one from the Materials Project in space group P-3m1, lies 11 meV per atom above the crystal."]}, "run_times": {"this_property": ["r²SCAN single point, 10 runs (8 atoms): from 5 s (432 k-points, light settings) to 35 s (432 k-points, spin-polarised, light settings) on 4 vCPUs, summing to 2.4 min.", "r²SCAN single point, 3 runs: from 28 s (8 atoms, 960 k-points) to 8.9 min (64 atoms, 120 k-points) on 16 vCPUs (AMD EPYC), summing to 9.9 min.", "r²SCAN relaxation, 2 runs (8 atoms, 5 steps): 32 s (441 k-points) and 37 s (432 k-points) on 4 vCPUs.", "r²SCAN relaxation (64 atoms, 60 k-points, 5 steps): 21 min on 16 vCPUs (AMD EPYC).", "r²SCAN single point with band energies, 2 runs (8 atoms, 507 k-points): 8 s (bands at 164 k-points) and 10 s (bands at 174 k-points) on 4 vCPUs.", "The learned potential PET-MAD, first guess at the structure, which DFT may not use (8 atoms): 12 s on 4 vCPUs (AMD EPYC).", "The learned potential PET-MAD, relaxations of the shaken end members, with the choice of their supercell (64 atoms): 37 s on 4 vCPUs (AMD EPYC).", "icet and the learned potential PET-MAD, search for a special quasirandom structure, and its relaxation to start DFT from (64 atoms): 30 s on 4 vCPUs (AMD EPYC).", "Together these used 8.6 vCPU-hours.", "Its runs, timed or not, include those on its pure end members."]}}